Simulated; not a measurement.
{"property": "the formation energy of a kink in a step, from a kinked vicinal face", "crystal": "fcc Ir", "terrace": "(111)", "step": "the B step (close-packed, with a triangular microfacet)", "kinked_faces": "(17 19 9)", "series": ["Kinks in the B step (close-packed, with a triangular microfacet) on Ir(111), by the kinks' spacing", "Kinks every 4.5 periods in the B step (close-packed, with a triangular microfacet) between the (111) terraces of fcc crystals, by the crystal"], "method": "Plane-wave PAW DFT in VASP 6.6.1, in r²SCAN+rVV10, PBEsol, RPBE and LDA, with the dataset Ir (made for PBE), a cutoff of 400 eV and 0.3 eV of first-order Methfessel–Paxton smearing, from which the energies are extrapolated to none. In rVV10, b is 11.95. PBEsol relaxed the atoms, keeping their symmetry, until no force passed 0.005 eV/Å, with rough real-space projectors and at least 9 k-points in the whole zone. Each method's energy is a single point on that structure, stretched to the method's own bulk lattice, on at least 40 k-points in PBEsol and as dense a mesh in the others. Each slab's energy includes a small correction for the truncation of its Ewald sum. The runs have no spin. There is no spin–orbit, zero-point or thermal term. No reconstruction was tried, though some real faces and edges have one.", "definitions": "At a kink a step moves sideways by one row of atoms. Its energy is that of a vicinal face with regularly kinked steps, less that of its terraces, from flat slabs, and less that of the same length of straight step, from a vicinal face with nearly the same terraces' width and thickness. It includes the kinks' interaction at this spacing. The distance between thermal kinks is an estimate for independent single kinks with no vibrational entropy: a × (1 + exp(ε/kT)/2), where a is the spacing of the edge's atoms and ε is the kink's energy. Each slab was cut from the bulk crystal with a centre of inversion, so that its two faces are alike, and no atom is held. Lengths are in Å, and atoms are listed from the outermost in. Neighbours are those within 3.25 Å as cut. An atom's move and the mean change in its distances to them are from the slab as cut. Its d centre is the mean energy of its filled d states, relative to the Fermi level.", "kink_energy_meV": {"r²SCAN+rVV10": 357, "PBEsol": 366, "RPBE": 308, "LDA": 370}, "changes_in_PBEsol's_kink_energy_in_numerical_checks": {"slabs about 9.5 Å thick in place of 12.5": "+105 meV (29%)", "a k-mesh about 1.25 times as coarse each way": "+8 meV (2%)"}, "trial_with_spin": "In r²SCAN+rVV10, on the relaxation's k-mesh and begun with 1 μB on each transition-metal atom, the thinner kinked slab kept no moment over 0.05 μB.", "mean_distance_between_thermal_kinks_nm": {"25 °C": {"r²SCAN+rVV10": 150000.0, "PBEsol": 210000.0, "RPBE": 22000.0, "LDA": 250000.0}, "200 °C": {"r²SCAN+rVV10": 860.0, "PBEsol": 1100.0, "RPBE": 260.0, "LDA": 1200.0}, "400 °C": {"r²SCAN+rVV10": 64.0, "PBEsol": 75.0, "RPBE": 28.0, "LDA": 81.0}}, "straight_step's_energy_at_this_thickness_meV_per_period": {"r²SCAN+rVV10": 662, "PBEsol": 673, "RPBE": 537, "LDA": 699}, "in_PBEsol": {"kinked_slabs": [{"kinks'_spacing_ang": 12.2, "terraces'_mean_width_ang": 7.8, "missing_neighbours_per_kink_beyond_the_straight_step's": 1.0, "fall_in_the_kink's_energy_by_relaxation_meV": 78, "face": "(17 19 9)", "atoms": {"Ir": 85}, "thickness_in_the_terrace's_layers": 5.7, "cell_ang": [[12.428, 0.0, 0.0], [1.48, 8.0, 0.0], [0.0, 0.0, 23.9]], "upper_face's_atoms_that_lack_neighbours": ["Ir at 9.52 4.57 17.74; 6 neighbours; moved by +0.05 -0.12 -0.16; bonds -3.3%; d centre -2.74 eV", "Ir at 12.11 4.10 17.61; 7 neighbours; moved by -0.02 -0.10 -0.15; bonds -2.6%; d centre -2.97 eV", "Ir at 2.34 3.61 17.48; 7 neighbours; moved by -0.02 -0.09 -0.14; bonds -2.3%; d centre -2.92 eV", "Ir at 5.03 3.12 17.35; 7 neighbours; moved by +0.00 -0.09 -0.14; bonds -2.3%; d centre -2.93 eV", "Ir at 7.70 2.70 17.24; 8 neighbours; moved by +0.01 -0.01 -0.10; bonds -1.6%; d centre -3.07 eV", "Ir at 10.36 2.20 17.12; 9 neighbours; moved by +0.01 -0.02 -0.08; bonds -1.6%; d centre -3.30 eV", "Ir at 0.61 1.72 16.98; 9 neighbours; moved by +0.01 -0.01 -0.08; bonds -1.4%; d centre -3.30 eV", "Ir at 3.26 1.24 16.84; 9 neighbours; moved by +0.01 +0.00 -0.07; bonds -1.3%; d centre -3.30 eV", "Ir at 5.94 0.75 16.71; 9 neighbours; moved by +0.02 +0.01 -0.07; bonds -1.1%; d centre -3.24 eV", "Ir at 8.59 0.29 16.58; 9 neighbours; moved by +0.01 +0.04 -0.05; bonds -1.0%; d centre -3.25 eV", "Ir at 12.74 7.80 16.44; 9 neighbours; moved by +0.01 +0.04 -0.05; bonds -1.1%; d centre -3.27 eV", "Ir at 2.97 7.31 16.30; 9 neighbours; moved by +0.01 +0.04 -0.05; bonds -1.0%; d centre -3.26 eV", "Ir at 5.62 6.81 16.15; 9 neighbours; moved by +0.00 +0.03 -0.05; bonds -1.0%; d centre -3.26 eV", "Ir at 8.28 6.29 16.10; 10 neighbours; moved by +0.00 +0.00 +0.03; bonds +0.1%; d centre -3.29 eV", "Ir at 10.96 5.84 15.97; 11 neighbours; moved by +0.01 +0.05 +0.05; bonds +0.0%; d centre -3.56 eV", "Ir at 1.20 5.32 15.83; 11 neighbours; moved by +0.02 +0.02 +0.05; bonds +0.0%; d centre -3.58 eV", "Ir at 3.85 4.83 15.70; 11 neighbours; moved by +0.01 +0.03 +0.06; bonds +0.0%; d centre -3.60 eV", "Ir at 6.50 4.34 15.56; 11 neighbours; moved by -0.01 +0.03 +0.06; bonds +0.0%; d centre -3.60 eV"]}], "straight_slab": {"terraces'_width_ang": 7.8, "face": "(221)", "atoms": {"Ir": 19}, "thickness_in_the_terrace's_layers": 5.7, "cell_ang": [[2.712, 0.0, 0.0], [0.0, 8.136, 0.0], [0.0, 0.0, 23.5]], "upper_face's_atoms_that_lack_neighbours": ["Ir at 1.36 3.97 17.37; 7 neighbours; moved by +0.00 -0.10 -0.14; bonds -2.3%; d centre -2.90 eV", "Ir at 0.00 1.80 16.79; 9 neighbours; moved by +0.00 -0.01 -0.07; bonds -1.4%; d centre -3.30 eV", "Ir at 1.36 7.72 16.18; 9 neighbours; moved by +0.00 +0.04 -0.05; bonds -1.0%; d centre -3.25 eV", "Ir at 0.00 5.45 15.64; 11 neighbours; moved by +0.00 +0.02 +0.06; bonds +0.1%; d centre -3.56 eV"]}}, "bulk_lattices_ang": {"r²SCAN+rVV10": {"a": 3.848}, "PBEsol": {"a": 3.835}, "RPBE": {"a": 3.888}, "LDA": {"a": 3.826}}, "doubts": ["Some of these results are doubtful; see the notes after them."], "notes_on_the_results": {"doubts": ["A numerical check moves PBEsol's 366 meV by 105 meV, so the values may be off by about as much."]}, "run_times": ["r²SCAN+rVV10 fit of a bulk lattice, in VASP (1 atoms): 113 s on 16 vCPUs (AMD EPYC).", "PBEsol fit of a bulk lattice, in VASP (1 atoms): 34 s on 16 vCPUs (AMD EPYC).", "RPBE fit of a bulk lattice, in VASP (1 atoms): 33 s on 16 vCPUs (AMD EPYC).", "LDA fit of a bulk lattice, in VASP (1 atoms): 56 s on 16 vCPUs (AMD EPYC).", "PBEsol relaxation of a slab, in VASP, 11 runs (4 to 19 atoms): 45 to 435 s each on 16 vCPUs (AMD EPYC, Intel Xeon).", "r²SCAN+rVV10 single point of a slab, in VASP, 10 runs (4 to 19 atoms): 92 to 1,298 s each on 16 vCPUs (AMD EPYC, Intel Xeon).", "PBEsol relaxation of a slab, in VASP, 2 runs (64 to 85 atoms): 1,178 to 2,352 s each on 32 vCPUs (AMD EPYC, Intel Xeon).", "r²SCAN+rVV10 single point of a slab, in VASP, 2 runs (64 to 85 atoms): 1,086 to 8,559 s each on 32 vCPUs (AMD EPYC).", "PBEsol single point of a slab, in VASP, 12 runs (4 to 19 atoms): 43 to 343 s each on 16 vCPUs (AMD EPYC).", "PBEsol single point of a slab, in VASP, 3 runs (64 to 85 atoms): 3,125 to 4,559 s each on 32 vCPUs (AMD EPYC).", "RPBE single point of a slab, in VASP, 10 runs (4 to 19 atoms): 36 to 493 s each on 16 vCPUs (AMD EPYC, Intel Xeon).", "RPBE single point of a slab, in VASP (85 atoms): 6,474 s on 32 vCPUs (AMD EPYC).", "LDA single point of a slab, in VASP, 10 runs (4 to 19 atoms): 27 to 272 s each on 16 vCPUs (AMD EPYC, Intel Xeon).", "LDA single point of a slab, in VASP (85 atoms): 5,374 s on 32 vCPUs (AMD EPYC)."]}